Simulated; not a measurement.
{"formula": "FeIr3Al4", "space_group": "I4/mmm", "property": "Mössbauer parameters", "of": {"nucleus": "57Fe"}, "method": {"name": "r²SCAN", "program": "dft", "known_error": "In our tests its isomer shifts missed 37 measured ones by 0.07 mm/s on average, and its splittings were typically a quarter off, but far more in FeSi, FeP and FeSe and where d orbitals are nearly degenerate."}, "notes": ["The parameters are for atoms at rest. Velocities are for the γ ray of 14.41 keV. The splitting has the sign of eQVzz, for the excited level's tabulated quadrupole moment Q of +160 mb (Stone, IAEA, INDC(NDS)-0833, 2021).", "The isomer shift is against α-iron, at room temperature, from the density at the nucleus by a straight line that is fitted to the measured shifts of 37 sites.", "Spin–orbit coupling is left out, which can move the gradients at and beside Ir. In our tests it moved some heavy elements' by next to nothing, and Bi's in Bi₂Se₃ by over half.", "The remaining notes are on the crystal's structure and ground state.", "r²SCAN puts the magnetic metals Cr, Fe and Co too low in energy beside many of their compounds, so one that has been made can seem unstable, most of all where that element is among its competing phases."], "caution": "The crystal's structure or ground state is in some doubt; see the notes after the results.", "values": {"sites": {"Fe": {"isomer_shift_mm_per_s": 0.43, "quadrupole_splitting_mm_per_s": 0.1, "Vzz_1e21_V_per_m2": 0.62, "asymmetry": 0, "Vzz_axis": "along c"}}}, "structure": {"cell": {"a": 4.18, "c": 11.846}, "sites": [["Fe", "2a", 0, 0, 0], ["Ir", "2b", 0, 0, 0.5], ["Ir", "4e", 0, 0, 0.2483], ["Al", "8g", 0, 0.5, 0.1203]], "relaxed_in": "r²SCAN", "starting_structure": "a guess, made by putting other elements into another crystal's structure, and relaxing or resizing it with learned potentials"}, "ground_state": {"method": "r²SCAN", "program": "dft", "energy_above_hull_meV_per_atom": 7, "magnetic_order": "none"}, "notes_on_the_results": {"notes": ["At Fe, a coarser mesh of k-points changes the quadrupole splitting by 0.02 mm/s.", "By Löwdin's projections, Fe's d orbitals hold 7.16 electrons, and dxy + dx²−y² − (dxz + dyz)/2 − dz² is +0.03, with z along the axis of Vzz. These counts move charge from anions to cations, so they compare only between sites with like neighbours, and to about 0.03 electron. A positive imbalance makes Vzz more positive, but uneven p orbitals, which aren't counted, often outweigh it.", "The remaining notes are on the crystal's structure and ground state.", "Learned potentials relaxed some other structures of this formula and put them higher, and DFT didn't calculate them, so one may still be lower."]}, "run_times": {"this_property": ["r²SCAN single point with electric field gradients (8 atoms, 4,000 k-points): 10 s on 16 vCPUs (AMD EPYC).", "r²SCAN single point with electric field gradients (8 atoms, 1,944 k-points): 18 s on 4 vCPUs (AMD EPYC).", "r²SCAN single point (8 atoms, 864 k-points): 15 s on 4 vCPUs (AMD EPYC).", "Together these used 4.9 vCPU-minutes."]}}